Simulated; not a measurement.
{"formula": "Y2O3", "space_group": "P-3m1", "property": "electric field gradients and quadrupole couplings", "method": {"name": "r²SCAN", "program": "dft", "known_error": "In our tests on 74 crystals, 83 quadrupole couplings of various elements lay typically 10% from the measured ones, and within 25% four times in five, though small ones can be far off."}, "notes": ["The gradients are for atoms at rest. Vzz is the tensor's principal value of largest size. A coupling is the size of eQVzz/h, for the isotope's tabulated quadrupole moment Q (Stone, IAEA, INDC(NDS)-0833, 2021). A site's number counts its element's sites in the structure's order.", "The remaining notes are on the crystal's structure and ground state.", "The gap in r²SCAN is typically 20 to 30% too narrow, by our tests."], "caution": "The crystal's structure or ground state is in some doubt; see the notes after the results.", "structure": {"cell": {"a": 3.655, "c": 5.847}, "sites": [["Y", "2d", "1/3", "2/3", 0.2492], ["O", "1a", 0, 0, 0], ["O", "2d", "1/3", "2/3", 0.6467]], "relaxed_in": "r²SCAN", "starting_structure": "a calculated one from the Open Quantum Materials Database"}, "values": {"sites": {"Y": {"Vzz_1e21_V_per_m2": 8.08, "asymmetry": 0.0}, "O1": {"Vzz_1e21_V_per_m2": -1.82, "asymmetry": 0.0, "Vzz_axis": "along c", "isotope": "17O", "quadrupole_coupling_size_MHz": 1.13, "highest_NQR_line_MHz": 0.339}, "O2": {"Vzz_1e21_V_per_m2": 0.31, "asymmetry": 0.0, "Vzz_axis": "along c (towards a neighbouring Y)", "isotope": "17O", "quadrupole_coupling_size_MHz": 0.189, "highest_NQR_line_MHz": 0.057}}}, "ground_state": {"method": "r²SCAN", "program": "dft", "energy_above_hull_meV_per_atom": 55, "magnetic_order": "none"}, "notes_on_the_results": {"notes": ["By Löwdin's projections, O1's p orbital along the axis of Vzz holds 1.71 electrons, and the two across it 1.68 each on average; O2's p orbital along the axis of Vzz holds 1.66 electrons, and the two across it 1.67 each on average. These counts move charge from anions to cations, so they compare only between sites with like neighbours, and to about 0.03 electron. So small an imbalance says little about the gradient.", "The remaining notes are on the crystal's structure and ground state.", "The crystal lies 55 meV per atom above another structure of this formula, a measured one (COD 1513300) in space group Ia-3."]}, "run_times": {"this_property": ["r²SCAN single point with electric field gradients (5 atoms, 700 k-points): 6 s on 4 vCPUs (Intel Xeon).", "r²SCAN single point (5 atoms, 700 k-points): 5 s on 4 vCPUs (AMD EPYC).", "Together these used 44 vCPU-seconds."]}}